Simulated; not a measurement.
{"material": "A free film of wurtzite (P6₃mc) ZnO with (0001) faces, 6 layers of cations thick, in a 2×2 cell, at its crystal's own lattice, with 1 × (O²⁻ added on the polarisation's positive face and O²⁻ taken off on its negative one) in the cell", "series": ["A free film of wurtzite (P6₃mc) ZnO with (0001) faces, in a 2×2 cell, at its crystal's own lattice, with 1 × (O²⁻ added on the polarisation's positive face and O²⁻ taken off on its negative one) in the cell. What changes is the thickness.", "A free film of wurtzite (P6₃mc) ZnO with (0001) faces, 6 layers of cations thick, in a 2×2 cell, at its crystal's own lattice. What changes is what cancels the polarisation's bound charge."], "method": "Plane-wave PAW DFT in VASP 6.6.1, with static nuclei and a 600 eV cutoff, on a neutral periodic film of Zn24O24 with 14 Å of vacuum and a dipole correction. It was cut from the crystal's r²SCAN+rVV10 structure (indexed on a cell of 3.231, 3.231 and 5.200 Å at 90.0°, 90.0° and 120.0°), with a face of 6.461 × 6.461 Å at 60.0°. Energies are on a 3×3 k-mesh. Levels are on a 3×3 one with Γ, which can miss a band's edge, and so are HSE06's energies, as differences from r²SCAN+rVV10's. One-shot HSE06 is HSE06's energy and levels on r²SCAN+rVV10's orbitals, without self-consistency. There is no vibrational energy, substrate or electrode. The learned potential PET-MAD, with an electrostatic term of ours, relaxed 738 arrangements of a face on 1 cut of the crystal, with the inside held, and then 21 whole films. With its steps, r²SCAN+rVV10 relaxed 3 structures, and this is the lowest that keeps the phase. The others ended +0.07 and +0.13 eV from it. No larger cell was searched, and no other phase unless the film fell into it. Its cations were cut only as they can be in the face's smallest cell. Every atom was free, with no symmetry. The other functionals' values are single points on that structure and on its crystal's. By our own marks, a film keeps its phase if at most a twentieth of its middle layers' bonds break, as few are new, and as vectors they lie within 0.28 Å of the crystal's on average. A bond that moves by over 1.2 Å counts as broken.", "known_errors": ["We have no measured energy for this sort of ending.", "The crystals' ionisation energies in HSE06, one-shot or self-consistent, against 9 from photoemission on oxides and GaN: 7% off on average (our mark is 10%), and 3 are too large in size; the changes between them are 71% off (mark 50%), and 24 of 27 go the right way. This missed our marks.", "A search with twice the effort, from another seed, found a lower form, by over 0.02 J/m², in 3 of 34 films with an ending or moved ions that keep their phase. The largest gain was 0.09 J/m², or 8% of their mean surface energy.", "The records give the forms so found, but a film with no such start may have missed as much.", "In PBEsol, Quantum ESPRESSO's energies for each area differ from VASP's by 1.1% on average, in 82 of our bare films.", "On average over the 27 of our bare ZnO films that had both, one-shot HSE06 differs from self-consistent HSE06 by 0.4% in the energy for each area, +0.32 eV (+5.0%) in the ionisation energy and +0.09 eV (+3.4%) in the gap."], "doubts": ["Some of these results are doubtful; see the notes after them."], "thickness_at_the_crystal's_density_nm": 1.56, "r²SCAN+rVV10_phase": "Of the 48 bonds that its middle has as cut, it has broken 0, and it has made 0 new. As vectors they lie 0.06 Å from the crystal's. The coordination there is 4.0. So it keeps its phase.", "energies": {"about": "The film's energy over that of its crystal, for the area of its two faces, so it's their mean.", "surface_energy_J_per_m2": {"r²SCAN+rVV10": 1.779, "r²SCAN": 1.589, "PBEsol": 1.45, "LDA": 1.648, "one-shot HSE06": 1.486, "spread_as_percent_of_the_main_value": 18}, "the_compound's_usual_phase": "wurtzite (P6₃mc)", "the_film's_energy_over_that_phase's_crystal_meV_per_cation": {"r²SCAN+rVV10": 334.6, "r²SCAN": 298.8, "PBEsol": 272.7, "LDA": 310.0, "one-shot HSE06": 279.4}, "energy_of_the_change_from_the_bare_film_eV": {"for": "each pair of charges", "r²SCAN+rVV10": -0.958, "r²SCAN": -1.183, "PBEsol": -0.929, "LDA": -0.065, "methods_agree_on_the_sign": "yes"}}, "r²SCAN+rVV10_stress": {"about": "The film's stress beyond its crystal's, as the mean of its two faces. It's positive where a face would shrink, and x is along the cell's first axis.", "surface_stress_N_per_m": {"xx": 0.33, "yy": 0.33, "xy": 0.0}}, "r²SCAN+rVV10_polarisation": {"the_crystal's_bound_charge_by_formal_charges": "1.92 e on each face of the cell (85 μC/cm²), positive on the top", "opposite_charge_of_the_moved_ions_e": 2, "cations'_mean_shift_against_the_anions_along_x_y_and_the_normal_A": {"in_the_crystal": [0.0, 0.0, 0.624], "in_the_film's_middle": [0.0, 0.0, 0.643]}, "about_that_shift": "The film's is the crystal's, plus the mean change in each middle cation's offset from the centre of the 5 anions that are its nearest in the unstrained crystal.", "that_shift_in_the_middle_along_the_crystal's_as_percent_of_it": 103}, "levels_eV": {"the_top's_vacuum_over_the_bottom's": {"r²SCAN+rVV10": 0.12, "r²SCAN": 0.13, "PBEsol": -0.04, "LDA": -0.06}, "a_triplet's_energy_over_this_state_in_r²SCAN+rVV10": "about 2.0. "}, "r²SCAN+rVV10_structure": {"about": "Coordinations are Hoppe's effective ones, with their weighted bond lengths. An anion's charge is Bader's, with its hydrogens'. A face's anions are those down to 1.2 Å under its outer layer of cations.", "space_group_within_0.05_A": "Cm", "its_cut_leaves_two_like_faces": false, "the_crystal": {"coordination": 4.0, "bond_A": 1.969, "bader_charge_e": 1.27, "anions": ["8 O on 4 cations at 1.97 Å, -1.27 e"]}, "layers_of_cations_from_the_top": {"coordination": [3.7, 4.0, 4.0, 4.0, 4.0, 3.2], "bond_A": [1.988, 1.978, 1.972, 1.971, 1.97, 1.899], "bader_charge_e": [1.24, 1.26, 1.27, 1.27, 1.27, 1.21]}, "spacings_between_them_A": [2.604, 2.603, 2.609, 2.608, 2.609], "their_changes_from_the_crystal's_percent": [0.2, 0.1, 0.3, 0.3, 0.3], "each_face's_anions_and_any_foreign_ones_inside": {"top": ["1 O on 3 cations at 1.98 Å, -1.18 e", "4 O on 4 cations at 1.99 Å, -1.26 e"], "bottom": ["3 O on 3 cations at 1.87 Å, -1.20 e"]}, "cell_A": [[6.461, 0.0, 0.0], [3.231, 5.596, 0.0], [0.0, 0.0, 28.8]], "fractional_positions": {"O": "0.5007 0.0032 0.7575; 0.1673 0.6699 0.7066; 0.1635 0.1718 0.6892; 0.6689 0.6664 0.6892; 0.6689 0.1717 0.6891; 0.8471 0.8298 0.6033; 0.3277 0.8299 0.6033; 0.3278 0.3491 0.6032; 0.8345 0.3361 0.6010; 0.6658 0.6724 0.5127; 0.6658 0.1678 0.5126; 0.1702 0.1679 0.5123; 0.1673 0.6694 0.5108; 0.8323 0.3364 0.4222; 0.8325 0.8363 0.4215; 0.3344 0.8356 0.4212; 0.3344 0.3354 0.4212; 0.1651 0.1702 0.3320; 0.1634 0.6711 0.3307; 0.6681 0.1671 0.3306; 0.6680 0.6700 0.3306; 0.3303 0.3333 0.2432; 0.3304 0.8422 0.2431; 0.8388 0.3333 0.2425", "Zn": "0.3504 0.3035 0.7211; 0.3505 0.8532 0.7211; 0.8008 0.8531 0.7210; 0.8336 0.3366 0.6979; 0.1675 0.6696 0.6349; 0.1728 0.1670 0.6215; 0.6651 0.6745 0.6215; 0.6652 0.1671 0.6214; 0.8396 0.8332 0.5350; 0.3310 0.8336 0.5349; 0.3310 0.3414 0.5349; 0.8342 0.3358 0.5330; 0.6658 0.6706 0.4444; 0.6658 0.1686 0.4443; 0.1681 0.1686 0.4439; 0.1671 0.6691 0.4429; 0.8365 0.3344 0.3538; 0.8324 0.8363 0.3534; 0.3314 0.8403 0.3530; 0.3314 0.3339 0.3530; 0.2154 0.6452 0.2634; 0.6425 0.2186 0.2634; 0.6425 0.6444 0.2633; 0.1657 0.1700 0.2608"}}, "notes_on_the_results": {"doubts": ["The gap of the film is only 0.22 eV in r²SCAN+rVV10, so electrons may have moved between its faces or into empty states. Its k-mesh is then too coarse, so its energies and the vacuum's step are unsure, and no band edge is given.", "The bare film that its change counts from is only metastable, 0.14 J/m² over one that has left the phase, in r²SCAN+rVV10."]}, "run_times": ["a crystal's r²SCAN+rVV10 relaxation in VASP, with steps from PET-MAD (4 atoms): 283 s on 8 vCPUs (AMD EPYC).", "a search of the faces with the learned potential PET-MAD, 5 runs (12 to 48 atoms): 133 to 314 s each on 16 vCPUs (AMD EPYC, Intel Xeon).", "a film's r²SCAN+rVV10 relaxation in VASP, with steps from PET-MAD, 5 runs (48 atoms): 1,798 to 2,925 s each on 16 vCPUs (AMD EPYC, Intel Xeon).", "relaxations with the learned potential PET-MAD, 2 runs (12 to 48 atoms): 23 to 30 s each on 8 vCPUs (AMD EPYC, Intel Xeon).", "a film's single points in VASP, in r²SCAN+rVV10, r²SCAN, PBEsol and the LDA, with Bader's charges by critic2 (48 atoms): 3,837 s on 16 vCPUs (Intel Xeon).", "a film's r²SCAN+rVV10 single point in VASP, as a triplet (48 atoms): 2,653 s on 16 vCPUs (Intel Xeon).", "a film's one-shot HSE06 single point in VASP, after one in r²SCAN+rVV10 (48 atoms): 2,616 s on 16 vCPUs (AMD EPYC).", "a crystal's single points in VASP, in r²SCAN+rVV10, r²SCAN, PBEsol and the LDA, with Bader's charges by critic2 (16 atoms): 358 s on 16 vCPUs (Intel Xeon).", "a crystal's one-shot HSE06 single point in VASP, after one in r²SCAN+rVV10 (16 atoms): 521 s on 16 vCPUs (AMD EPYC).", "a crystal's single points in VASP, in r²SCAN+rVV10, r²SCAN, PBEsol and the LDA, with Bader's charges by critic2, 2 runs (4 atoms): 164 to 258 s each on 8 vCPUs (AMD EPYC).", "a crystal's one-shot HSE06 single point in VASP, after one in r²SCAN+rVV10 (4 atoms): 370 s on 8 vCPUs (AMD EPYC).", "a film's r²SCAN+rVV10 relaxation in VASP, with steps from PET-MAD, 10 runs (12 atoms): 324 to 2,549 s each on 8 vCPUs (AMD EPYC, Intel Xeon).", "a film's single points in VASP, in r²SCAN+rVV10, r²SCAN, PBEsol and the LDA, with Bader's charges by critic2 (12 atoms): 905 s on 8 vCPUs (AMD EPYC).", "a film's r²SCAN+rVV10 single point in VASP, as a triplet (12 atoms): 965 s on 8 vCPUs (AMD EPYC)."]}